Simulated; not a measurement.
{"formula": "PtSi", "space_group": "I4/mcm", "property": "plasma frequency and Fermi velocity", "method": {"name": "r²SCAN", "program": "The DFT code and BoltzTraP2 26.3.1", "known_error": "In our tests on 28 metals, its plasma frequencies missed the measured ones by 13% in the median and were mostly too high, most of all in the magnets Fe and FeSn, at 1.7 and 2.6 times the measured."}, "notes": ["BoltzTraP2 interpolated the bands from 351 irreducible k-points. The sums over the Fermi surface are at 300 K, without spin–orbit coupling. The plasma frequency is Drude's, unscreened. All electrons are taken to have one mean free path λ, which isn't calculated. Correlations that make electrons heavier are left out."], "values": {"plasma_frequency_eV": 3.19, "rms_fermi_velocity_1e5_m_per_s": 7.04, "resistivity_times_mean_free_path_1e-16_ohm_m2": 35.5, "lowest_plasma_frequency_eV": 2.67, "highest_plasma_frequency_eV": 4.05, "resistivity_times_mean_free_path_along_best_axis_1e-16_ohm_m2": 23.0, "resistivity_times_mean_free_path_along_worst_axis_1e-16_ohm_m2": 48.8}, "measured": ["Measured on PtSi (Pnma): plasma energy 3.69 eV (film, IR ellipsometry)."], "structure": {"cell": {"a": 8.234, "c": 4.628}, "sites": [["Pt", "8h", 0.1756, 0.6756, 0], ["Si", "8h", 0.3866, 0.8866, 0]], "relaxed_in": "r²SCAN", "starting_structure": "a calculated one from the Alexandria database"}, "ground_state": {"method": "r²SCAN", "program": "dft", "energy_above_hull_meV_per_atom": 88, "magnetic_order": "none"}, "notes_on_the_results": {"notes": ["The plasma frequency is 2.67 eV in the ab plane and 4.05 along c, with a root mean square of 3.19. On their own k-mesh, these sums have 0.15 states per eV and atom at the Fermi level.", "The resistivity times λ is 48.8 × 10⁻¹⁶ Ω m² in the ab plane and 23.0 along c, with a harmonic mean of 35.5.", "The remaining notes are on the crystal's structure and ground state.", "The crystal lies 88 meV per atom above another structure of this formula, a measured one (COD 2106969) in space group Pnma."]}, "run_times": {"this_property": ["r²SCAN single point with band energies, 2 runs (8 atoms, 320 k-points): 13 s (bands at 60 k-points) and 15 s (bands at 134 k-points) on 4 vCPUs (AMD EPYC).", "r²SCAN single point with band energies, 3 runs (8 atoms, 320 k-points): from 9 s (bands at 351 k-points) to 10 s (bands at 320 k-points) on 16 vCPUs (AMD EPYC), summing to 29 s.", "BoltzTraP2, band interpolation and Boltzmann transport, 3 runs (8 atoms, 3 bands): from 6 s (60 irreducible k-points) to 8 s (134 irreducible k-points) on 4 vCPUs (AMD EPYC), summing to 20 s.", "Together these used 11 vCPU-minutes."]}}